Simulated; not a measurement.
{"material": "amorphous Ge₁₅Se₇₇Te₈", "family": "selector and phase-change alloys", "design": {"base": "Se", "second": "Ge", "second_percent": 15, "third": "Te", "third_percent": 8, "fourth": null, "fourth_percent": 0}, "nominal_atomic_percent": {"Ge": 15.0, "Se": 77.0, "Te": 8.0}, "method": "One cell of this glass, which learned potentials quenched from the melt and DFT then relaxed. One cell's values scatter about the glass's. The melts were cooled under a load, which was chosen to bring six trial glasses near their measured densities. So fast a quench leaves more disorder than a real glass has, and the composition may really crystallise or unmix. VASP then calculated the cells in r²SCAN+rVV10 at one k-point, without spin. A cell counts as relaxed if no force is over 0.15 eV/Å. A learned potential proposes how the ions follow a strain or a field, and directions in which it slides are pinned. That can leave one cell's modulus a fifth too high. The moduli are Voigt's averages, an upper bound. Neighbours are counted within 0.4 Å of the sum of their covalent radii but not across four-membered rings, and their means are over the atoms. The mean bond length averages each kind of bond's median. The formation energy is from the elements' crystals and molecules, whose runs had their own cutoff and k-meshes, with no correction. The electrons' responses are plain r²SCAN's. The spectrum is of independent electrons on a finer mesh, with the empty bands raised by HSE06's shift. Tauc's line is fitted where α is 100,000 to 400,000 per cm. The index is at 1550 nm, from that spectrum alone. The index leaves out the defects' absorption, below the Tauc gap or under 0.25 eV in r²SCAN. A nearly gapless cell's index can be a fifth from the others'.", "check_against_measurements": {"summary": "Against measurements on chalcogenide films and glasses, this method's mean error, and its root-mean-square error in a change, were: density 3% low and 4% (32 cases, and 1 with no value); Young's modulus 14% low and 20% (32 cases); index 7% high and 11% (18 cases); dielectric constant κ 4% high and 24% (8 cases, and 2 with no value); Tauc gap 22% low and 29% (27 cases). Over amorphous materials of all sorts, they were 1% high and 2% for 50 bond lengths, and 1% high and 13% for 53 coordination numbers. Between like materials the Tauc gap did no better than predicting no change. There were too few cases to judge dielectric constant κ. No formation energy or thermal conductivity was compared.", "properties": {"density": {"bar": "met", "least_change_taken_as_resolved": "10%"}, "Young's modulus": {"bar": "missed, with an error in a change of 20%, against a bar of 13% and 44% for predicting no change", "least_change_taken_as_resolved": "22%"}, "refractive index": {"bar": "missed, with an error in a change of 11%, against a bar of 3.5% and 22% for predicting no change", "least_change_taken_as_resolved": "13%"}, "mean bond length": {"bar": "missed, with an error in a change of 2.7% among films, against a bar of 2% and 22% for predicting no change", "least_change_taken_as_resolved": "4%"}, "mean coordination number": {"bar": "missed, with an error in a change of 13% (15% among films), against a bar of 10% and 69% for predicting no change", "least_change_taken_as_resolved": "17%"}}, "failed": {"Tauc gap, between like materials": "an error in a change of 29%, against a bar of 9% and 24% for predicting no change"}}, "atoms_in_the_cell": {"Ge": 15, "Se": 77, "Te": 8}, "density_g_per_cm3": 4.332, "youngs_modulus_gpa": 14.103, "mean_coordination": 2.34, "mean_bond_length_angstrom": 2.408, "formation_energy_ev_per_atom": -0.053, "static_dielectric_constant": 10.625, "refractive_index": 2.673, "tauc_gap_ev": 1.47, "bulk_modulus_gpa": 10.759, "shear_modulus_gpa": 5.502, "electronic_dielectric_constant": 7.005, "hse06_gap_between_levels_at_gamma_ev": 1.423, "failures": [], "structure_from_the_learned_potential": {"cubic_cell_side_angstrom": 14.576, "positions_angstrom": {"Ge": [[10.456, 11.228, 0.106], [2.371, 14.481, 8.913], [6.056, 3.817, 5.128], [4.52, 8.623, 4.987], [13.614, 3.865, 4.667], [11.442, 7.969, 9.521], [11.731, 2.901, 12.987], [1.807, 9.038, 2.633], [3.745, 13.123, 11.785], [4.14, 3.993, 13.106], [13.569, 7.048, 3.078], [12.927, 0.608, 5.826], [4.968, 10.505, 12.456], [12.107, 6.701, 6.345], [3.773, 8.319, 8.425]], "Se": [[11.247, 11.853, 5.764], [6.924, 4.449, 11.24], [1.832, 11.419, 2.779], [0.833, 13.732, 10.583], [4.468, 1.121, 6.418], [7.175, 13.139, 5.387], [11.27, 5.604, 9.397], [9.776, 11.365, 2.429], [4.643, 1.729, 13.634], [1.834, 4.499, 13.513], [13.974, 5.264, 6.549], [6.247, 5.572, 3.55], [1.33, 6.038, 9.684], [12.357, 13.445, 4.247], [6.783, 9.417, 4.836], [9.906, 7.471, 0.693], [3.541, 12.003, 1.276], [9.203, 8.767, 9.44], [13.451, 2.722, 10.148], [6.352, 4.568, 7.395], [4.61, 4.46, 10.813], [5.612, 5.28, 14.507], [13.13, 14.267, 8.023], [3.93, 2.776, 4.76], [7.744, 12.018, 7.459], [1.774, 13.482, 6.814], [4.105, 6.867, 6.546], [13.453, 0.678, 2.16], [7.861, 2.297, 4.851], [7.99, 2.969, 7.924], [9.393, 10.847, 10.575], [8.03, 7.777, 5.888], [4.887, 13.532, 5.582], [0.252, 1.876, 5.183], [6.55, 1.319, 8.967], [13.099, 1.244, 12.011], [10.177, 5.666, 7.305], [1.179, 3.041, 10.436], [8.179, 0.076, 10.078], [13.275, 8.063, 0.96], [1.791, 2.24, 1.519], [11.346, 3.272, 4.261], [11.06, 12.117, 9.613], [7.657, 2.036, 2.484], [8.416, 6.223, 4.134], [5.203, 7.737, 10.255], [9.978, 3.225, 11.329], [9.536, 9.245, 13.716], [12.604, 8.678, 7.565], [3.867, 7.917, 2.817], [1.023, 14.542, 1.678], [11.152, 2.109, 6.285], [2.269, 2.261, 8.522], [2.738, 10.973, 11.85], [12.611, 8.223, 11.565], [9.683, 12.961, 13.36], [6.169, 9.879, 10.49], [2.125, 0.176, 12.304], [12.904, 11.323, 14.556], [11.459, 7.265, 4.132], [4.332, 10.539, 7.828], [6.84, 14.37, 2.24], [12.999, 11.859, 12.265], [14.426, 12.36, 7.538], [14.383, 4.849, 2.663], [12.582, 5.052, 13.332], [10.653, 2.046, 0.35], [6.911, 6.247, 12.769], [5.457, 11.528, 2.561], [5.179, 8.917, 14.191], [14.071, 10.026, 11.256], [1.461, 8.291, 8.987], [5.689, 12.695, 13.094], [0.377, 8.437, 4.41], [1.02, 8.281, 0.512], [3.235, 10.491, 5.731], [4.511, 13.673, 9.588]], "Te": [[6.98, 10.181, 0.884], [11.855, 14.333, 0.134], [10.009, 5.675, 13.463], [9.356, 13.857, 2.716], [4.3, 2.095, 1.614], [8.695, 1.227, 12.292], [1.691, 6.681, 12.239], [9.978, 13.272, 7.473]]}}, "structure_relaxed_by_dft": {"cubic_cell_side_angstrom": 14.643, "positions_angstrom": {"Ge": [[10.422, 11.269, 0.042], [2.299, 14.495, 8.99], [6.225, 3.849, 5.142], [4.655, 8.689, 4.945], [13.701, 3.957, 4.761], [11.451, 7.975, 9.586], [11.789, 2.829, 13.244], [1.864, 9.052, 2.663], [3.717, 13.133, 11.813], [4.258, 3.998, 13.073], [13.669, 7.116, 3.159], [12.983, 0.689, 5.854], [4.877, 10.473, 12.489], [12.167, 6.775, 6.401], [3.874, 8.395, 8.389]], "Se": [[11.349, 11.982, 5.747], [7.062, 4.552, 11.149], [1.885, 11.433, 2.856], [0.766, 13.731, 10.66], [4.396, 1.302, 6.535], [7.034, 13.224, 5.426], [11.285, 5.607, 9.428], [9.655, 11.248, 2.355], [4.66, 1.714, 13.665], [1.946, 4.605, 13.459], [14.074, 5.388, 6.621], [6.404, 5.57, 3.509], [1.495, 6.073, 9.655], [12.441, 13.707, 4.178], [6.912, 9.481, 4.735], [9.883, 7.582, 0.692], [3.534, 12.04, 1.288], [9.197, 8.772, 9.457], [13.584, 2.727, 10.46], [6.561, 4.659, 7.38], [4.725, 4.421, 10.768], [5.85, 5.184, 14.454], [13.145, 14.424, 8.066], [4.052, 2.873, 4.794], [7.7, 12.036, 7.405], [1.731, 13.375, 6.939], [4.285, 6.937, 6.516], [13.503, 0.759, 2.25], [7.959, 2.247, 4.867], [8.108, 2.994, 7.951], [9.432, 10.858, 10.561], [8.15, 7.856, 5.829], [4.743, 13.781, 5.681], [0.259, 1.946, 5.235], [6.633, 1.342, 8.937], [13.235, 1.2, 12.321], [10.237, 5.706, 7.322], [1.256, 3.053, 10.563], [8.239, 0.134, 10.135], [13.386, 8.172, 1.052], [1.744, 2.287, 1.494], [11.417, 3.418, 4.402], [11.034, 12.1, 9.486], [7.633, 1.983, 2.513], [8.558, 6.281, 4.101], [5.222, 7.753, 10.254], [10.102, 3.173, 11.53], [9.539, 9.279, 13.698], [12.636, 8.739, 7.67], [3.937, 7.922, 2.81], [1.025, 0.019, 1.806], [11.242, 2.206, 6.395], [2.102, 2.201, 8.541], [2.703, 10.978, 11.693], [12.628, 8.23, 11.628], [9.702, 13.074, 13.425], [6.214, 9.858, 10.604], [2.038, 0.043, 12.426], [12.874, 11.338, 14.606], [11.556, 7.424, 4.198], [4.483, 10.615, 7.812], [6.735, 14.427, 2.295], [12.959, 11.862, 12.304], [14.335, 12.441, 7.628], [14.438, 4.904, 2.725], [12.635, 4.993, 13.63], [10.611, 1.981, 0.487], [6.959, 6.312, 12.691], [5.499, 11.574, 2.496], [5.014, 8.884, 14.236], [14.082, 10.034, 11.345], [1.543, 8.319, 8.916], [5.641, 12.647, 13.145], [0.477, 8.455, 4.479], [1.055, 8.226, 0.575], [3.383, 10.562, 5.708], [4.488, 13.809, 9.654]], "Te": [[6.888, 10.111, 0.771], [11.821, 14.354, 0.293], [10.105, 5.7, 13.613], [9.216, 13.715, 2.788], [4.259, 2.148, 1.538], [8.595, 1.286, 12.357], [1.816, 6.77, 12.176], [9.962, 13.309, 7.348]]}}, "run_times": ["melt and quench on a learned NEP in LAMMPS, and an anneal on PET-MAD-S 1.6, 6 runs (100 atoms): 1,190 to 1,792 s each on 4 vCPUs (AMD EPYC).", "r²SCAN+rVV10 relaxation in VASP, 6 runs (100 atoms): 423 to 3,025 s each on 16 vCPUs (AMD EPYC).", "r²SCAN response to a field in VASP, 4 runs (100 atoms): 1,415 to 4,266 s each on 16 vCPUs (AMD EPYC, Intel Xeon).", "r²SCAN+rVV10 force constants in VASP, 4 runs (100 atoms): 511 to 1,126 s each on 16 vCPUs (AMD EPYC).", "r²SCAN+rVV10 elastic constants in VASP, 6 runs (100 atoms): 957 to 2,057 s each on 16 vCPUs (AMD EPYC).", "HSE06 levels in VASP, 4 runs (100 atoms): 224 to 359 s each on 16 vCPUs (AMD EPYC).", "r²SCAN optical spectrum in VASP, 4 runs (100 atoms): 548 to 1,054 s each on 16 vCPUs (AMD EPYC, Intel Xeon)."]}